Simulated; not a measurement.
{"formula": "CaHfF6", "space_group": "Fm-3m", "property": "infrared spectrum", "method": {"name": "r²SCAN, from the harmonic vibrations at Γ and the Born charges", "program": "dft", "known_error": "In our tests of r²SCAN on 200 measured infrared and Raman lines of 41 crystals, half of the frequencies were within 1.6% and nine in ten within 7%, soft ones worst, but no intensity was compared with a measurement."}, "notes": ["By symmetry, the optical modes are A1g + Eg + T2g, seen in Raman spectra alone; 3T1u, seen in infrared spectra alone; and T1g + T2u, seen in neither.", "Only a few kinds of bond are examined in naming a mode's motion, so it may also stretch others.", "The lines are at their harmonic, transverse frequencies. Stability away from Γ wasn't calculated. Intensities are areas, averaged over directions and for a mole of the formula as it's written. A relative one has the largest as 100, and is null where symmetry forbids the line. Only the main shares of the kinetic energy are given.", "The values leave out spin–orbit coupling.", "The remaining notes are on the crystal's structure and ground state.", "The gap of a halide in r²SCAN is typically 25 to 35% too narrow, by our tests."], "caution": "Some of these results are doubtful; see the notes after them.", "structure": {"cell": {"a": 8.506}, "sites": [["Ca", "4a", 0, 0, 0], ["Hf", "4b", 0.5, 0.5, 0.5], ["F", "24e", 0.2646, 0, 0]], "relaxed_in": "r²SCAN", "starting_structure": "a calculated one, made by putting other elements into a structure from the Materials Project or the Crystallography Open Database and relaxing it with the learned potential PET-OMat"}, "values": {"infrared_active_lines": 3, "strongest_line_cm-1": 486, "its_intensity_km_per_mol": 1862, "total_intensity_km_per_mol": 2571, "highest_polar_longitudinal_frequency_cm-1": 600, "lines": [{"frequency_cm-1": 18, "symmetry": "T1g", "relative_intensity": null, "raman_active": false, "kinetic_energy": "F 100%", "motion": "turns HfF₆ groups"}, {"frequency_cm-1": 114, "symmetry": "T2u", "relative_intensity": null, "raman_active": false, "kinetic_energy": "F 100%", "motion": "bends HfF₆ groups"}, {"frequency_cm-1": 169, "symmetry": "T1u", "relative_intensity": 31, "raman_active": false, "kinetic_energy": "F 76%", "motion": "bends HfF₆ groups"}, {"frequency_cm-1": 231, "symmetry": "T2g", "relative_intensity": null, "raman_active": true, "kinetic_energy": "F 100%", "motion": "bends HfF₆ groups"}, {"frequency_cm-1": 264, "symmetry": "T1u", "relative_intensity": 7, "raman_active": false, "kinetic_energy": "Ca 77%, Hf 21%"}, {"frequency_cm-1": 486, "symmetry": "T1u", "relative_intensity": 100, "raman_active": false, "kinetic_energy": "F 89%", "motion": "stretches Hf–F antisymmetrically"}, {"frequency_cm-1": 512, "symmetry": "Eg", "relative_intensity": null, "raman_active": true, "kinetic_energy": "F 100%", "motion": "stretches Hf–F antisymmetrically"}, {"frequency_cm-1": 640, "symmetry": "A1g", "relative_intensity": null, "raman_active": true, "kinetic_energy": "F 100%", "motion": "stretches Hf–F symmetrically"}]}, "ground_state": {"method": "r²SCAN", "program": "dft", "energy_above_hull_meV_per_atom": 26, "magnetic_order": "none"}, "notes_on_the_results": {"notes": ["The Born charges, as means over directions and each element's atoms, are 2.55 for Ca, 4.43 for Hf and −1.16 for F. A line's dipole needn't follow from the mean Born charges, since their principal values run from −2.23 to −0.63 for F. A flat surface's strongest phonon polariton, at which the permittivity is −1, lies at 561 cm⁻¹.", "The lowest vibration at Γ, at 18 cm⁻¹, is too near zero to tell whether the crystal would distort.", "The remaining notes are on the crystal's structure and ground state.", "Another structure of this formula, one from our own calculations in space group P4_2/m, lies 20 meV per atom below the crystal."]}, "run_times": {"this_property": ["r²SCAN DFPT Γ-point phonons, permittivity and Born charges with their ground state (8 atoms, 4×4×4 k-mesh, further k-points of its own for the field's response): 48 s on 4 vCPUs (Intel Xeon)."]}}